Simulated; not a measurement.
{"formula": "Rb2LiPuBr6", "space_group": "P2_1/c", "property": "magnetic ground state among collinear orders", "method": {"name": "r²SCAN+U (U = 1 eV on Pu)", "program": "dft", "known_error": "Our tests don't give its error for the magnetic order of a compound of Np or Pu, and it can choose the wrong order, or give one to a crystal that really has none."}, "notes": ["The moments are spins alone, and a site's is that within a sphere whose radius is about 0.4 of its atom's shortest bond.", "The values with spin–orbit coupling rest on a further run, with no atom moved and the spins started along c. All the others leave it out. A small change in an actinide's spin doesn't show that the coupling matters little.", "The moments on plutonium are the spins alone, without the orbital moment, which opposes the spin and is usually as large or larger. The real moments on plutonium, and their order, may be quite different, or they may vanish. With five 5f electrons plutonium's real moment is about 1 μB at most, and with six it is zero, so a larger spin here doesn't mean a larger real moment.", "With spin–orbit coupling a gap in r²SCAN+U is usually too narrow, so it needn't be nearer the real one than the gap without."], "caution": "Some of these results are doubtful; see the notes after them.", "values": {"magnetic_order": "ferromagnetic", "kind_of_order_is_decided_in_this_method": false, "net_moment_μB_per_formula_unit": 5.0, "magnetisation_T": 0.17, "site_moments_μB": {"Pu": 4.8}, "with_spin_orbit": {"sizes_of_spin_moments_μB": {"Pu": 4.65}, "net_spin_moment_μB_per_formula_unit": 4.86}, "without_it_on_the_same_k_points": {"sizes_of_spin_moments_μB": {"Pu": 4.8}, "net_spin_moment_μB_per_formula_unit": 5.0}, "list_of_orders": [{"order": "parallel spins", "energy_meV_per_magnetic_atom": 0}, {"order": "spins opposed in all of the Pu–Pu pairs at 7.71 Å and none at 7.81 Å", "energy_meV_per_magnetic_atom": 0.1}, {"order": "spins opposed in all of the Pu–Pu pairs at 7.71 Å and half at 7.81 Å", "energy_meV_per_magnetic_atom": 0.1}, {"order": "spins opposed in none of the Pu–Pu pairs at 7.71 Å and half at 7.81 Å", "energy_meV_per_magnetic_atom": 0.1}]}, "structure": {"cell": {"a": 7.714, "b": 7.932, "c": 13.455, "beta": 124.74}, "sites": [["Rb", "4e", 0.2329, 0.0567, 0.749], ["Li", "2a", 0, 0, 0], ["Pu", "2d", 0.5, 0, 0.5], ["Br", "4e", 0.1649, 0.2091, 0.4641], ["Br", "4e", 0.2592, 0.7029, 0.4666], ["Br", "4e", 0.3106, 0.009, 0.2432]], "relaxed_in": "r²SCAN+U (U = 1 eV on Pu)", "starting_structure": "a calculated one from the Alexandria database"}, "ground_state": {"method": "r²SCAN+U", "program": "dft", "energy_above_hull_meV_per_atom": 18}, "notes_on_the_results": {"notes": ["By their coarse meshes of k-points, the list's energies can be several meV off.", "The magnetic order is undecided, since the lowest states are too close to rank with confidence. One of them has opposed spins and no net moment, and the values are for another. The spins lie 7.7 Å or more apart and hardly couple, so they would be paramagnetic at all but the lowest temperatures.", "This is the lowest state found from six collinear starts. The list's distances and energies, per Pu, are from rougher runs with fewer k-points, on the structure relaxed from parallel spins. The list leaves out further states, from +0.2 up.", "The electrons with a U may settle in several states, and this is the lowest that a search found in this cell."]}}